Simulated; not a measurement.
{"formula": "MgCr2O4", "space_group": "Fd-3m", "property": "relaxed structure and ground state", "method": {"name": "vdW-DF2", "program": "VASP 6.6.1", "in_general": "The crystal is relaxed with density functional theory in VASP, a plane-wave PAW code, using vdW-DF2, a nonlocal van der Waals functional, with spin. DFT starts from a learned potential's guess (PET-MAD or PET-OMat) where that lies near the starting structure, and from the starting structure too where the guess goes far. A few collinear magnetic orders are tried wherever a moment survives, and the relaxation keeps the starting symmetry unless such an order lowers it. All this is at 0 K, for perfectly ordered crystals, without zero-point energy, spin–orbit coupling or a Hubbard U. VASP gives the energies, forces and stresses, and our own optimiser moves the atoms and the cell, with the stress corrected for the finite cutoff.", "caveats": ["This functional's exchange is a GGA's, which makes a magnetic insulator's gap far too narrow, or closes it. In our test rev-vdW-DF2 gave NiCl₂ 1.0 eV, where HSE06 gave 4.2."]}, "notes": ["This functional's exchange is a GGA's, which makes a magnetic insulator's gap far too narrow, or closes it. In our test rev-vdW-DF2 gave NiCl₂ 1.0 eV, where HSE06 gave 4.2."], "values": {"volume_Å3_per_atom": 11.01, "density_g_per_cm3": 4.14, "formation_energy_eV_per_atom": -2.607, "band_gap_eV": 1.91, "least_direct_gap_eV": 1.91, "magnetic_order": "antiferromagnetic", "net_spin_moment_μB_per_formula_unit": 0.0, "largest_atomic_spin_moment_μB": 2.39}, "structure": {"origin_choice": 2, "cell": {"a": 8.51}, "sites": [["Mg", "8a", 0.125, 0.125, 0.125], ["Cr", "16d", 0.5, 0.5, 0.5], ["O", "32e", 0.2606, 0.2606, 0.2606]], "relaxed_in": "vdW-DF2", "starting_structure": "a measured one from the Crystallography Open Database", "before_relaxation": {"space_group": "Fd-3m", "origin_choice": 2, "cell": {"a": 8.327}, "sites": [["Mg", "8a", 0.125, 0.125, 0.125], ["Cr", "16d", 0.5, 0.5, 0.5], ["O", "32e", 0.2589, 0.2589, 0.2589]]}}, "measured": ["Measured at an unlisted temperature: a = 8.329 Å (Tarantino et al., IUCrJ, 2016; COD 1543900). The relaxed volume is 6.7% larger. In the measured cell, the relaxed fractional coordinates put every atom within 0.01 Å of its measured place.", "The calculation began from the structure of COD 1533115 (Ehrenberg et al., Powder Diffraction 17, 230, 2002)."], "notes_on_the_results": {"notes": ["Relaxed MgCr₂O₄: space group Fd-3m, 14 atoms in the primitive cell, 11.01 Å³ per atom, 4.14 g/cm³", "Neighbours: Mg has 4 O at 2.00 Å [MgO₄ tetrahedron]. Cr has 6 O at 2.04 Å [CrO₆ octahedron, angles 85 to 95°]. O has 1 Mg at 2.00 Å and 3 Cr at 2.04 Å. The shortest Cr–Cr distance is 3.01 Å, Mg–Cr 3.53 Å and Mg–Mg 3.69 Å.", "Formation energy: −2.607 eV per atom, from hcp Mg (space group P6_3/mmc), antiferromagnetic bcc Cr (space group Im-3m) and O₂ molecules.", "Magnetism: antiferromagnetic, with no net moment. Spins are opposed in 2/3 of the Cr–Cr pairs at 3.01 Å. The spins form (210) layers 1.0 Å apart, two up and two down. The moments within atomic spheres, whose radii are about 0.4 of each atom's shortest bond and so grow with it, are Cr ±2.39 μB.", "This is the lowest state found from six collinear starts. On the structure relaxed from parallel spins, rougher runs with fewer k-points give the states these energies in meV per Cr, by the share of Cr–Cr pairs that are opposed: this order (2/3 at 3.02 Å and 1/3 at 5.23 Å), −56; 2/3 at 3.02 Å and 2/3 at 5.23 Å, −53; half at 3.02 Å and half at 5.23 Å, −40; 1/3 at 3.02 Å and 2/3 at 5.23 Å, −30; parallel, 0. With each relaxed and with the full k-points, this state lies 60 meV per Cr below parallel spins. The list leaves out the state without moments, which lies at +1342.", "This order strains the crystal by up to 0.4% and shifts atoms by up to 0.02 Å, which is averaged out in the structure above.", "Band gap (vdW-DF2): 1.91 eV, direct. That is in the zone of the magnetic cell, which is twice as large as the crystal's primitive cell and folds its bands."]}, "run_times": {"this_calculation": ["The learned potential PET-OMat, first guess at the structure, which DFT may not use (14 atoms): 10 s on 4 vCPUs (Intel Xeon).", "VASP, vdW-DF2 single point, 7 runs (14 atoms): from 22 s (3×3×3 k-mesh, light settings) to 93 s (5×5×5 k-mesh, spin-polarised) on 16 vCPUs, summing to 5.5 min.", "VASP, vdW-DF2 single point, 3 runs (28 atoms, spin-polarised): from 3.0 min to 3.8 min (both of those: 32 k-points, light settings) on 32 vCPUs (AMD EPYC), summing to 11 min.", "The learned potential PET-OMat, finite-difference Hessian to precondition DFT's relaxation, 2 runs: 7 s (14 atoms) and 8 s (28 atoms) on 4 vCPUs (Intel Xeon).", "VASP, vdW-DF2 relaxation (14 atoms, 3×3×3 k-mesh, spin-polarised, 4 steps): 2.9 min on 16 vCPUs (AMD EPYC).", "VASP, vdW-DF2 relaxation (28 atoms, 3×3×3 k-mesh, spin-polarised, 4 steps): 5.8 min on 32 vCPUs (AMD EPYC).", "VASP, vdW-DF2 single point with band energies (28 atoms, 64 k-points, bands at 106 k-points, spin-polarised): 21 min on 32 vCPUs (AMD EPYC).", "Together these used 22 vCPU-hours."]}}